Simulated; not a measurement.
{"formula": "La2Pd3PtGa2", "space_group": "P3m1", "property": "optical response and colour of a metal", "method": {"name": "r²SCAN", "program": "dft", "known_error": "In our tests on 21 metals, its reflectance near 633 nm missed the measured one by 4 percentage points in the median, but by 19 to 28 in copper, TiN and AuAl₂, and in an earlier test by 38 in VN."}, "notes": ["The spectrum is that of independent particles, without local fields or spin–orbit coupling. The free electrons' damping isn't calculated, but taken as 0.1 eV. The transitions between bands are smeared by 0.1 eV, and their lifetimes, which would smooth peaks and dips, are left out.", "A reflectance is a flat surface's at normal incidence, and the colour is that of its mirror reflection in daylight. They and ε are means over polarisations. The film is free-standing and has that mean ε, and the sunlight is AM1.5G. The sphere is far smaller than the wavelength, and a value for a range is a mean over photon energy. The dip is the lowest clear local minimum from 390 to 750 nm, and its place is only rough.", "r²SCAN misplaces the f levels of La, so the transitions from or to them are unreliable.", "The lowest plasmon is taken as the first energy at which ε₁ rises through zero with an ε₂ under 2, or under 5 if that zero is sharp. The strongest peak of energy loss can lie far higher. Over 8 eV ε₁ often grazes zero, so the plasmon can be many eV wide, and another zero could have counted. Its energy hasn't been tested against measurement."], "values": {"unscreened_plasma_energy_of_free_electrons_eV": 4.62, "least_unscreened_plasma_energy_over_polarisations_eV": 3.24, "polarisation_of_plasmon_and_onset": "across c", "lowest_plasmon_eV": 12.19, "interband_onset_eV": null, "reflectance_percent": {"450 nm": 40, "550 nm": 39, "633 nm": 49, "650 nm": 53}, "permittivity_at_633_nm": {"ε1": -2.7, "ε2": 8.7}, "dip_in_reflectance": {"wavelength_nm": 520, "reflectance_percent": 37}, "interband_ε2": {"0.5 eV": 99, "0.75 eV": 43, "1 eV": 25, "1.25 eV": 14, "1.5 eV": 10, "2 eV": 8.3, "3 eV": 10, "5 eV": 7.8}, "plasmonic_quality_−ε1/ε2_at_633_nm": 0.31, "colour_CIELAB": {"L*": 70, "a*": 7, "b*": 1, "C*": 8}, "sunlight_absorbed_by_an_opaque_piece_percent": 40, "daylight_through_a_10_nm_film_percent": 44, "width_of_hyperbolic_range_eV": 0.0, "absorption_of_a_small_sphere_in_water_um2_per_um3": {"400 to 700 nm": 22, "700 to 1350 nm": 6.3}, "mean_interband_ε2_from_800_to_2500_nm": 32}, "structure": {"cell": {"a": 4.425, "c": 9.732}, "sites": [["La", "1a", 0, 0, 0], ["La", "1b", "1/3", "2/3", 0.494], ["Pd", "1a", 0, 0, 0.3202], ["Pd", "1a", 0, 0, 0.6784], ["Pd", "1b", "1/3", "2/3", 0.806], ["Pt", "1b", "1/3", "2/3", 0.1794], ["Ga", "1c", "2/3", "1/3", 0.2412], ["Ga", "1c", "2/3", "1/3", 0.745]], "relaxed_in": "r²SCAN", "starting_structure": "a calculated one from the Open Quantum Materials Database"}, "ground_state": {"method": "r²SCAN", "program": "dft", "energy_above_hull_meV_per_atom": 36, "magnetic_order": "none"}, "notes_on_the_results": {"notes": ["The free electrons' plasma energy is 4.62 eV (5.2 across c and 3.2 along c). The plasmon is given for light polarised across c, where the crystal conducts best. That polarisation's ε₁ first rises through zero at 2.23 eV, but with an ε₂ of 8.6 that is too damped to count as a plasmon. The lowest zero that is sharp, or has little loss, is the plasmon at 12.19 eV.", "Up to 8 eV, the mean ε₂ of the transitions between bands has a local peak of 12 at 3.4 eV. For light polarised across c, the ε₂ of the transitions between bands is already over 1 at 0.3 eV, the lowest energy that is looked at, so no onset is given. A clear window, in which it stays under 1 just above the plasmon, is looked for only where the plasmon lies under 5 eV.", "Between 0.5 and 5 eV, a small sphere of it in water absorbs with its most prominent peak at 1.96 eV, where its cross-section for each volume is 26 μm² per μm³ and ε is −3.4 + 6.8i for the polarisation that absorbs most. By 5 eV that cross-section has risen further, to 63. The sphere's plasmon needs ε₁ near −3.5 and a small ε₂.", "From 7.00 eV to 7.90 eV, ε₁ is negative for one polarisation and positive for another, and that is the widest of several such stretches. But to count as hyperbolic it has to be larger in size than ε₂ in both, and no such range is 0.05 eV wide. Within that stretch it comes nearest at 7.44 eV, where ε is −0.98 + 3.1i across c and 0.75 + 5.0i along c."]}, "run_times": {"this_property": ["r²SCAN single point with independent-particle optics (8 atoms, 450 k-points, 154 bands, k·p interpolation between the k-points): 2.2 min on 4 vCPUs (AMD EPYC)."]}}